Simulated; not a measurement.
{"formula": "Li4Pa3HfSe8", "space_group": "R-3m", "property": "magnetic ground state among collinear orders", "method": {"name": "r²SCAN", "program": "dft", "known_error": "On compounds of Ce, Yb and the actinides in our tests, it told rightly whether a magnet has a net moment or is an antiferromagnet in 29 of 41, and gave moments to 30 of 43 that have no magnetic order. Its competing phases and elements may have used any of our builds. Put on one zero, their energies agreed within 0.13 meV per atom in nine of ten, but about one magnetic run in fifty ended in another state."}, "notes": ["The moments are spins alone, and a site's is that within a sphere whose radius is about 0.4 of its atom's shortest bond.", "The values with spin–orbit coupling rest on a further run, with no atom moved and the spins started along c. All the others leave it out.", "Few compounds of Pa have been made, so a missing competing phase is likelier than usual.", "A partly filled 5f shell has several states in r²SCAN, and a calculation can end in one that is up to 0.1 eV per atom above the lowest, with another gap and another ranking of the magnetic orders. In our tests, r²SCAN's volumes for metals with moments on uranium, plutonium or americium ran from 6% too small to 15% too large.", "DFT can miss strong correlation in the 5f bands of protactinium, so the real states at the Fermi level may be quite different.", "r²SCAN can give a metal moments that are too large, or that the real one lacks, and can choose the wrong order."], "caution": "Some of these results are doubtful; see the notes after them.", "structure": {"cell": {"a": 7.887, "c": 20.127}, "sites": [["Li", "3a", 0, 0, 0], ["Li", "9e", 0.5, 0, 0], ["Pa", "9d", 0.5, 0, 0.5], ["Hf", "3b", 0, 0, 0.5], ["Se", "6c", 0, 0, 0.257], ["Se", "18h", 0.1577, 0.8423, 0.5849]], "relaxed_in": "r²SCAN", "starting_structure": "a calculated one from the Alexandria database"}, "values": {"magnetic_order": "antiferromagnetic", "kind_of_order_is_decided_in_this_method": true, "net_moment_μB_per_formula_unit": 0.0, "site_moments_μB": {"Pa": [1.3, -1.3], "Hf": [0.37, -0.37]}, "with_spin_orbit": {"sizes_of_spin_moments_μB": {"Pa": 1.21, "Hf": 0.35}}, "without_it_on_the_same_k_points": {"sizes_of_spin_moments_μB": {"Pa": 1.31, "Hf": 0.39}}, "list_of_orders": [{"order": "the ground state's order (spins opposed in none of the Pa–Pa pairs at 3.94 Å and all at 7.10 Å)", "energy_meV_per_magnetic_atom": -5.9}, {"order": "parallel spins", "energy_meV_per_magnetic_atom": 0}, {"order": "spins opposed in 1/3 of the Pa–Pa pairs at 3.94 Å and 5/6 at 7.10 Å (0.2 μB on Hf)", "energy_meV_per_magnetic_atom": 62}, {"order": "spins opposed in 1/3 of the Pa–Pa pairs at 3.94 Å and 2/3 at 7.10 Å (0.1 μB on Hf)", "energy_meV_per_magnetic_atom": 65}]}, "ground_state": {"method": "r²SCAN", "program": "dft", "energy_above_hull_meV_per_atom": 44}, "notes_on_the_results": {"notes": ["By their coarse meshes of k-points, the list's energies can be several meV off.", "The moments on protactinium are the spins alone, without the orbital moment, which opposes the spin and is usually as large or larger. The real moments on protactinium, and their order, may be quite different, and in many such metals they vanish.", "Spins are parallel out to 6.83 Å, and opposed in all of the Hf–Pa pairs at 7.08 Å and in all of the Pa–Pa pairs at 7.08 Å. The spins form alternating (001) layers, 6.7 Å apart.", "This is the lowest state found from 11 collinear starts. The list's distances and energies, per Pa or Hf atom, are from rougher runs with fewer k-points, on the structure relaxed from parallel spins. With the two compared states relaxed and with the full k-points, this state lies 7.0 meV per Pa or Hf atom below parallel spins. The list leaves out further states, from +77 up."]}}